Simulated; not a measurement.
{"material": "P4₂/n Hf₃Ge(110) on P6₃/mmc Mg(0001)", "family": "joints between two conductors", "design": {"substrate": "Mg", "film": "Hf3Ge", "fit": 1}, "method": "One abrupt interface between two stoichiometric slabs in vacuum, at 0 K, with the film strained to the substrate. Indices are on the axes of each space group's standard setting. Each crystal was relaxed beforehand in r²SCAN+rVV10 in VASP. The learned potential PET-MAD ranked its faces and endings, and with D3 chose the arrangement, and but for magnetic metals and some other magnets set the film's thinning and inner displacements and each slab's far face, which DFT holds as they are. r²SCAN+rVV10 in our DFT code (PAW, 480 eV, dipole correction) relaxed up to 6 Å on each side of the interface, and the same atoms of each slab alone, for up to three pairs of endings. The values are those of the pair with the highest work of separation less the cost of its two cuts, which is the potential's less what the bare slabs gain in DFT.", "check_against_measurements": {"summary": "The works were compared with published values for 30 pairs. The 6 pairs of solid elements, whose values rest on estimated surface energies, were 0.27 J/m² off (root mean square), but the 24 of a metal on a carbide, nitride or boride, mostly measured as liquid drops and then raised by 28% (the median by which the solid metals' calculated surface energies exceed their liquids' measured surface tensions), were 1.3 J/m² too high on average, and their differences hardly beat predicting none (1.15 against 1.26 J/m²). The work functions of 41 faces, nearly all of elements, were 0.31 eV off, and 0.11 eV too low on average. Works between other compounds, and the distance, are unchecked. About a fifth of the library was added after this comparison: most of its magnets, ordered alloys and semimetals, every crystal of over 24 atoms, and those with Pr, Nd or a noble gas.", "properties": {"work of separation": {"bar": "missed, with an error in a change of 1.18 J/m², against a bar of 0.45 and 1.44 for predicting no change", "least_change_taken_as_resolved": "1.45 J/m²"}, "contact potential": {"bar": "missed, with an error in a change of 0.41 eV, against a bar of 0.30 and 0.82 for predicting no change", "least_change_taken_as_resolved": "0.45 eV"}}}, "warnings": ["Only those faces of Hf₃Ge that have small cells were tried, so it may have one of lower energy.", "Nothing tests how far the two crystals would react in time, or whether this interface could be grown. Other faces, endings or oxygen contents can give very different values."], "substrate": {"formula": "Mg", "space_group": "P6_3/mmc", "lattice_lengths_A": [3.142, 3.142, 5.236], "face": "(0001)", "cells_in_the_ending": 1, "outer_planes_before_relaxing": "Mg, Mg at 2.6 Å", "bare_work_function_eV": 3.9}, "film": {"formula": "Hf3Ge", "space_group": "P4_2/n", "lattice_lengths_A": [10.888, 10.888, 5.394], "face": "(110)", "cells_in_the_ending": 1, "outer_planes_before_relaxing": "Hf₄, Hf₄ at 0.5 Å, Hf₂ at 1.7 Å, Ge₂ at 2.2 Å", "on_the_relaxed_bare_face": "each element's outermost atom lies at a depth of 0.0 Å for Hf and 2.3 Å for Ge", "note": "The lattice lengths are the unstrained crystal's, and the bare levels the strained film's.", "bare_work_function_eV": 3.93}, "fit": "1 cell of Hf₃Ge(110) on 10 of Mg(0001), with [001] along [1-100], in 85.5 Å² and 114 atoms; the film is strained by +2.0% and +0.9% in the plane and −0.8% along its normal", "values": {"work_of_separation_J_per_m2": 2.37, "shortest_distance_across_A": 2.97, "contact_potential_eV": 0.02}, "standard_errors": {}, "definitions": {"work_of_separation_J_per_m2": "The energy to part the interface into two relaxed slabs, with the film still strained.", "shortest_distance_across_A": "The shortest distance between an atom of the substrate and one of the film.", "contact_potential_eV": "The film's work function less the substrate's, on the bare faces that join."}, "search": ["the learned potential PET-MAD, with D3's dispersion, relaxed 30 placings of 3 pairs of endings, and has a work of separation of 2.56 J/m² for this one", "Mg ends, before relaxing and in one cell of its face, in Mg, Mg at 2.6 Å", "Hf₃Ge ends, before relaxing and in one cell of its face, in Hf₄, Hf₄ at 0.5 Å, Hf₂ at 1.7 Å, Ge₂ at 2.2 Å"], "other_endings": ["in the same DFT with Hf₃Ge ending in Hf₄, Hf₂Ge₂ at 0.5 Å, Ge₂ at 1.1 Å, Hf₂ at 1.6 Å, which ranks 0.27 J/m² behind: contact potential −0.29 eV and work of separation 2.00 J/m², with a bare work function of 3.62 eV for Hf₃Ge and Ge–Mg nearest across (its joined cell's furthest atom, of Mg, moved 0.73 Å)", "in the same DFT with Hf₃Ge ending in Hf₂, Ge₂ at 0.5 Å, Hf₂Ge₂ at 1.1 Å, Hf₄ at 1.6 Å, which ranks 0.47 J/m² behind: contact potential −0.17 eV and work of separation 1.91 J/m², with a bare work function of 3.73 eV for Hf₃Ge and Ge–Mg nearest across (its joined cell's furthest atom, of Mg, moved 0.70 Å)"], "bonding": "shortest distance across 2.97 Å (Hf–Mg, the film's atom first); contacts within 1.17 times their covalent radii and 0.7 Å of both atoms' shortest: Hf–Mg 28.1 per nm² at 2.97–3.34 Å", "structure": {"cell_A": [[0.0, 5.442, 0.0], [-15.709, 0.0, 0.0], [0.0, 0.0, 40.32]], "symbols": "Mg Mg Mg Mg Mg Mg Mg Mg Mg Mg Mg Mg Mg Mg Mg Mg Mg Mg Mg Mg Mg Mg Mg Mg Mg Mg Mg Mg Mg Mg Mg Mg Mg Mg Mg Mg Mg Mg Mg Mg Mg Mg Mg Mg Mg Mg Mg Mg Mg Mg Hf Hf Ge Ge Hf Hf Ge Ge Hf Hf Hf Hf Hf Hf Hf Hf Ge Ge Hf Hf Ge Ge Hf Hf Hf Hf Hf Hf Hf Hf Hf Hf Hf Hf Ge Ge Hf Hf Ge Ge Hf Hf Hf Hf Hf Hf Hf Hf Ge Ge Hf Hf Ge Ge Hf Hf Hf Hf Hf Hf Hf Hf Hf Hf", "substrate_atoms": 50, "positions_from_the_learned_potential_A": [[-11.0, 0.91, 6.98], [-12.57, 1.81, 9.59], [-11.0, 0.91, 12.19], [-12.58, 1.79, 14.71], [-11.01, 1.01, 17.25], [-12.57, 3.63, 6.98], [-14.14, 4.53, 9.59], [-12.57, 3.63, 12.19], [-14.18, 4.55, 14.8], [-12.54, 3.62, 17.14], [-7.85, 0.91, 6.98], [-9.42, 1.81, 9.59], [-7.85, 0.91, 12.19], [-9.4, 1.83, 14.77], [-7.89, 0.89, 17.59], [-9.43, 3.63, 6.98], [-10.99, 4.53, 9.59], [-9.43, 3.63, 12.19], [-10.98, 4.55, 14.72], [-9.4, 3.64, 17.28], [-4.71, 0.91, 6.98], [-6.28, 1.81, 9.59], [-4.71, 0.91, 12.19], [-6.3, 1.79, 14.81], [-4.84, 0.89, 17.46], [-6.28, 3.63, 6.98], [-7.85, 4.53, 9.59], [-6.28, 3.63, 12.19], [-7.85, 4.55, 14.76], [-6.38, 3.57, 17.32], [-1.57, 0.91, 6.98], [-3.14, 1.81, 9.59], [-1.57, 0.91, 12.19], [-3.15, 1.78, 14.8], [-1.46, 0.86, 17.29], [-3.14, 3.63, 6.98], [-4.71, 4.53, 9.59], [-3.14, 3.63, 12.19], [-4.72, 4.52, 14.76], [-3.13, 3.68, 17.27], [-14.14, 0.91, 6.98], [-15.71, 1.81, 9.59], [-14.14, 0.91, 12.19], [-15.69, 1.84, 14.8], [-14.08, 0.79, 17.48], [-15.71, 3.63, 6.98], [-1.57, 4.53, 9.59], [0.0, 3.63, 12.19], [-1.55, 4.51, 14.77], [-15.53, 3.56, 17.77], [-6.75, 1.7, 33.34], [-14.61, 4.58, 33.34], [-9.11, 0.36, 33.14], [-1.25, 0.49, 33.14], [-9.49, 3.11, 32.54], [-1.63, 3.18, 32.54], [-4.44, 3.06, 32.58], [-12.29, 3.22, 32.58], [-3.84, 0.38, 32.16], [-11.7, 0.46, 32.16], [-6.73, 4.49, 31.93], [-14.59, 1.79, 31.94], [-6.19, 1.81, 30.43], [-14.05, 4.48, 30.43], [-9.06, 0.59, 30.35], [-1.21, 0.26, 30.35], [-8.48, 3.35, 29.98], [-0.62, 2.95, 29.98], [-3.41, 3.28, 29.98], [-11.26, 3.01, 29.97], [-3.81, 0.6, 29.39], [-11.66, 0.25, 29.39], [-6.26, 4.64, 28.84], [-14.11, 1.66, 28.84], [-9.61, 4.53, 27.68], [-1.76, 1.77, 27.68], [-7.95, 1.94, 27.59], [-0.09, 4.36, 27.59], [-12.83, 4.36, 27.24], [-4.98, 1.93, 27.23], [-11.17, 1.76, 27.15], [-3.31, 4.53, 27.15], [-14.51, 1.64, 25.96], [-6.66, 4.63, 25.96], [-1.26, 0.24, 25.46], [-9.1, 0.61, 25.46], [-1.65, 3.0, 24.88], [-9.51, 3.29, 24.88], [-12.32, 2.95, 24.84], [-4.46, 3.34, 24.84], [-11.71, 0.25, 24.5], [-3.85, 0.59, 24.51], [-14.58, 4.47, 24.4], [-6.73, 1.81, 24.39], [-14.05, 1.81, 22.76], [-6.19, 4.48, 22.72], [-1.21, 0.54, 22.72], [-9.06, 0.27, 22.7], [-0.59, 3.33, 22.34], [-8.44, 2.92, 22.34], [-11.28, 3.34, 22.3], [-3.42, 2.98, 22.32], [-11.67, 0.63, 21.79], [-3.83, 0.25, 21.78], [-14.15, 4.63, 21.04], [-6.31, 1.64, 20.96], [-1.81, 4.5, 20.01], [-9.67, 1.84, 19.99], [-0.06, 1.67, 20.12], [-7.94, 4.47, 20.08], [-4.87, 4.14, 19.85], [-12.77, 2.15, 19.84], [-3.04, 1.77, 19.65], [-11.02, 4.6, 19.6]], "relaxed_positions_A": [[-11.0, 0.91, 6.98], [-12.57, 1.81, 9.59], [-11.0, 0.91, 12.19], [-12.58, 1.8, 14.71], [-11.02, 1.02, 17.23], [-12.57, 3.63, 6.98], [-14.14, 4.53, 9.59], [-12.57, 3.63, 12.19], [-14.18, 4.55, 14.79], [-12.52, 3.63, 17.16], [-7.85, 0.91, 6.98], [-9.42, 1.81, 9.59], [-7.85, 0.91, 12.19], [-9.42, 1.82, 14.74], [-7.92, 0.88, 17.54], [-9.43, 3.63, 6.98], [-10.99, 4.53, 9.59], [-9.43, 3.63, 12.19], [-10.99, 4.54, 14.71], [-9.43, 3.65, 17.26], [-4.71, 0.91, 6.98], [-6.28, 1.81, 9.59], [-4.71, 0.91, 12.19], [-6.31, 1.8, 14.8], [-4.88, 0.86, 17.5], [-6.28, 3.63, 6.98], [-7.85, 4.53, 9.59], [-6.28, 3.63, 12.19], [-7.86, 4.55, 14.74], [-6.4, 3.54, 17.35], [-1.57, 0.91, 6.98], [-3.14, 1.81, 9.59], [-1.57, 0.91, 12.19], [-3.16, 1.77, 14.8], [-1.45, 0.86, 17.28], [-3.14, 3.63, 6.98], [-4.71, 4.53, 9.59], [-3.14, 3.63, 12.19], [-4.73, 4.52, 14.76], [-3.15, 3.67, 17.27], [-14.14, 0.91, 6.98], [-15.71, 1.81, 9.59], [-14.14, 0.91, 12.19], [-15.68, 1.84, 14.78], [-14.07, 0.77, 17.51], [-15.71, 3.63, 6.98], [-1.57, 4.53, 9.59], [0.0, 3.63, 12.19], [-1.55, 4.5, 14.76], [-15.52, 3.55, 17.74], [-6.74, 1.7, 33.33], [-14.59, 4.59, 33.34], [-9.09, 0.36, 33.13], [-1.23, 0.49, 33.13], [-9.47, 3.11, 32.54], [-1.61, 3.18, 32.54], [-4.42, 3.07, 32.58], [-12.28, 3.23, 32.57], [-3.82, 0.39, 32.16], [-11.68, 0.47, 32.16], [-6.71, 4.49, 31.93], [-14.57, 1.79, 31.93], [-6.18, 1.81, 30.42], [-14.03, 4.49, 30.43], [-9.04, 0.6, 30.35], [-1.19, 0.26, 30.35], [-8.46, 3.35, 29.98], [-0.6, 2.95, 29.98], [-3.39, 3.28, 29.97], [-11.24, 3.01, 29.97], [-3.79, 0.6, 29.39], [-11.64, 0.25, 29.39], [-6.24, 4.64, 28.83], [-14.09, 1.66, 28.83], [-9.59, 4.53, 27.67], [-1.74, 1.77, 27.67], [-7.93, 1.94, 27.58], [-0.07, 4.36, 27.59], [-12.82, 4.36, 27.23], [-4.96, 1.93, 27.23], [-11.15, 1.77, 27.15], [-3.29, 4.53, 27.15], [-14.5, 1.64, 25.95], [-6.64, 4.64, 25.96], [-1.24, 0.24, 25.46], [-9.09, 0.61, 25.46], [-1.63, 3.0, 24.88], [-9.5, 3.29, 24.88], [-12.3, 2.95, 24.84], [-4.44, 3.34, 24.84], [-11.7, 0.26, 24.52], [-3.84, 0.59, 24.52], [-14.57, 4.47, 24.39], [-6.71, 1.82, 24.37], [-14.04, 1.82, 22.76], [-6.18, 4.49, 22.75], [-1.2, 0.53, 22.7], [-9.05, 0.3, 22.68], [-0.6, 3.32, 22.32], [-8.44, 2.96, 22.33], [-11.28, 3.35, 22.29], [-3.43, 2.98, 22.32], [-11.65, 0.64, 21.8], [-3.81, 0.25, 21.8], [-14.13, 4.64, 21.04], [-6.29, 1.63, 20.98], [-1.78, 4.48, 19.99], [-9.65, 1.88, 19.96], [-0.07, 1.65, 20.11], [-7.95, 4.52, 20.06], [-4.86, 4.14, 19.87], [-12.74, 2.16, 19.86], [-3.03, 1.74, 19.65], [-10.99, 4.64, 19.6]], "largest_force_eV_per_A": 0.016}, "run_times": ["structure search with the learned potential PET-MAD and D3 (114 atoms): 235 s on 16 vCPUs (AMD EPYC).", "r²SCAN+rVV10 relaxation of a slab in our DFT code, 7 runs (50 to 114 atoms): 37 to 817 s each on 16 vCPUs (AMD EPYC, Intel Xeon).", "r²SCAN+rVV10 single point of a slab in our DFT code, 7 runs (50 to 114 atoms): 43 to 541 s each on 16 vCPUs (AMD EPYC, Intel Xeon)."]}